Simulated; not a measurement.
{"formula": "Zr3TaV8", "space_group": "R3m", "property": "Bader charges", "method": {"name": "r²SCAN, with Bader's analysis of the density", "program": "our DFT code", "known_error": "In our tests on over 100 crystals, our DFT code's and VASP's mean charges of an element differed by 0.01 e in the median, and by about 0.3 e at most, in perchlorates, where our DFT code's match a calculation with all the electrons."}, "notes": ["Sites are numbered by element in the order of the structure's list, and are given only where an element's atoms differ by 0.05 e or more.", "A Bader charge is not an oxidation state: in a salt it's usually smaller, and in an alloy it also counts how the atoms share the space.", "Our own script averages the atoms' charges, and gives any maximum of the density on a bond between two like atoms of a non-metal or metalloid to those atoms.", "Electrons between the atoms, as in an electride, count as an atom's unless the density has a maximum there.", "The values leave out spin–orbit coupling.", "The remaining notes are on the crystal's structure and ground state.", "r²SCAN can give a metal moments that are too large, or that the real one lacks, and can choose the wrong order."], "caution": "The crystal's structure or ground state is in some doubt; see the notes after the results.", "values": {"mean_charges_e": {"Zr": 1.04, "Ta": -0.1, "V": -0.38}, "charges_of_unlike_sites_e": {"Zr1": 1.15, "Zr2": 0.95, "Zr3": 1.01, "V1": -0.21, "V2": -0.49, "V3": -0.33, "V4": -0.44}, "mean_basin_volumes_Å3": {"Zr": 16.2, "Ta": 20.6, "V": 16.0}}, "structure": {"cell": {"a": 5.177, "c": 25.469}, "sites": [["Zr", "3a", 0, 0, 0], ["Zr", "3a", 0, 0, 0.1253], ["Zr", "3a", 0, 0, 0.5034], ["Ta", "3a", 0, 0, 0.6263], ["V", "3a", 0, 0, 0.3137], ["V", "3a", 0, 0, 0.8144], ["V", "9b", 0.1649, 0.8351, 0.9], ["V", "9b", 0.1693, 0.8307, 0.3938]], "relaxed_in": "r²SCAN", "starting_structure": "a calculated one from the Alexandria database"}, "ground_state": {"method": "r²SCAN", "program": "our DFT code", "energy_above_hull_meV_per_atom": 73, "magnetic_order": "ferrimagnetic", "kind_of_order_is_decided_in_this_method": false}, "notes_on_the_results": {"notes": ["The remaining notes are on the crystal's structure and ground state.", "The magnetic order is undecided, since the lowest states are too close to rank with confidence."]}, "run_times": {"this_property": ["Our DFT code, r²SCAN single point with Bader charges (12 atoms, 512 k-points, spin-polarised): 83 s on 16 vCPUs (AMD EPYC)."]}}